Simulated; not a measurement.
{"formula": "Ir3Ge7", "space_group": "Im-3m", "property": "Seebeck coefficient against doping and temperature", "of": {"carriers": "electrons"}, "method": {"name": "Boltzmann equation at a constant relaxation time, on HSE06's bands with spin–orbit coupling, as our own script fitted them to its levels and r²SCAN's", "program": "The DFT code and BoltzTraP2 26.3.1", "known_error": "In our tests on five undoped semimetals at 300 K, it had the wrong sign in two, and missed the measured coefficients by 8 to 79 μV/K, while it gave another, Fe₂VAl, a false gap of about 1 eV. In later tests with the DFT code on ScAs and WSi₂, whose bands overlap by over 1 eV, it had the right signs, and missed their small coefficients by up to 7 μV/K. Our only test on a doped crystal whose bands overlap by over 0.1 eV in r²SCAN was Cu₃SbSe₄, which is really a semiconductor, and there it missed measured coefficients by up to 370 μV/K."}, "notes": ["BoltzTraP2 interpolated the bands from 432 k-points that symmetry leaves distinct, and misses further points near the edges by about 1 meV.", "Each mass is that of one parabolic band with as many electrons and the same conductivity or Seebeck coefficient. Those are of the electrons alone, and count the undoped crystal's own among them.", "While one sign of carrier conducts, the coefficient depends on how the relaxation time changes with energy, and not on its length. The second set of values has scattering in proportion to the density of states, which in doped crystals missed measurements by more, nearly always falling short, and sometimes had the wrong sign. Among undoped semimetals it had the measured sign in CoSi, NbP, NbAs, TaAs and ScAs, but on r²SCAN's bands not in Fe₂VAl.", "Doping only moves the Fermi level in the static crystal's bands, which is crude at 10²¹ per cm³. Phonon drag and polarons are left out, and whether the crystal can be so doped or so heated isn't calculated."], "caution": "Some of these results are doubtful; see the notes after them.", "values": {"net_doping_per_cm3": [1e+18, 1e+19, 1e+20, 1e+21], "seebeck_coefficient_microvolt_per_K": {"300 K": [35, 34, 24, -24], "600 K": [50, 49, 37, -42], "900 K": [43, 42, 31, -53]}, "seebeck_coefficient_with_scattering_by_density_of_states_microvolt_per_K": {"300 K": [-35, -33, -11, 20], "600 K": [-24, -23, -12, 25], "900 K": [-17, -17, -10, 26]}, "conductivity_over_relaxation_time_1e18_per_ohm_m_s": {"300 K": [32, 32, 27, 47], "600 K": [33, 32, 30, 46], "900 K": [35, 35, 33, 45]}, "undoped_seebeck_coefficient_microvolt_per_K": {"300 K": 35, "600 K": 50, "900 K": 43}, "undoped_seebeck_coefficient_with_scattering_by_density_of_states_microvolt_per_K": {"300 K": -35, "600 K": -24, "900 K": -17}, "undoped_conductivity_over_relaxation_time_1e18_per_ohm_m_s": {"300 K": 32, "600 K": 33, "900 K": 35}, "undoped_carriers_of_each_sign_per_cm3": {"300 K": 1.5e+20, "600 K": 1.9e+20, "900 K": 2.6e+20}, "fermi_level_above_the_conduction_band_bottom_eV": {"300 K": [0.32, 0.32, 0.36, 0.68], "600 K": [0.35, 0.35, 0.38, 0.67], "900 K": [0.38, 0.38, 0.41, 0.65]}, "conductivity_mass_in_electron_masses": {"300 K": [0.38, 0.38, 0.4, 0.6], "600 K": [0.4, 0.4, 0.42, 0.62], "900 K": [0.44, 0.44, 0.46, 0.65]}, "seebeck_mass_in_electron_masses": {"300 K": [0.32, 0.32, 0.34, 0.79], "600 K": [0.37, 0.37, 0.4, 0.74], "900 K": [0.45, 0.46, 0.48, 0.74]}, "highest_power_factor_over_relaxation_time_1e10_W_per_m_K2_s": {"300 K": 2.7, "600 K": 8.1, "900 K": 12}, "doping_at_that_power_factor_per_cm3": {"300 K": 9e+20, "600 K": 1e+21, "900 K": 1e+21}, "seebeck_coefficient_at_that_power_factor_microvolt_per_K": {"300 K": -24, "600 K": -42, "900 K": -53}, "overlap_of_these_bands_eV": 0.59}, "structure": {"cell": {"a": 8.704}, "sites": [["Ir", "12e", 0.3398, 0, 0], ["Ge", "12d", 0.25, 0, 0.5], ["Ge", "16f", 0.1673, 0.1673, 0.1673]], "relaxed_in": "r²SCAN", "starting_structure": "a calculated one from the Materials Project"}, "ground_state": {"method": "r²SCAN", "program": "dft", "energy_above_hull_meV_per_atom": 10, "magnetic_order": "none"}, "notes_on_the_results": {"notes": ["The bands are r²SCAN's, corrected by a fit to HSE06's own levels at 46 k-points. Near the edges the fit misses a point that is left out of it by about 12 meV, on average.", "The bands have an overlap of 0.59 eV, against an overlap of 0.72 eV in r²SCAN with spin–orbit coupling. A narrow gap or an overlap can change much with the method, and these results with it.", "Within 0.3 eV of their bottom, the conduction bands have minima at H (one valley). Valleys with a barrier of under 15 meV between them count as one.", "If the real crystal has a gap, even HSE06 may leave it too narrow or closed, since the structure was relaxed without one, which can move the bonds that set it.", "The undoped crystal's own electrons and holes change the coefficient by 10 μV/K or more up to 10²⁰ per cm³ at 300 K, up to 10²⁰ at 600 K and up to 10²¹ at 900 K, and the second set's often at heavier doping and lower temperature too. Those values, of which some even have their sign reversed, hang on the overlap, and on giving electrons and holes the same relaxation time.", "The undoped values hang on the overlap, and the coefficient above all on the assumption that electrons and holes have the same relaxation time. At 300, 600 and 900 K the two sets disagree even in its sign, so the bands alone don't settle it.", "The highest power factor is sought among the dopings of 10¹⁷ to 10²¹ per cm³ that give the coefficient the carriers' own sign, and leave the Fermi level within 0.5 eV of the overlap. At 600 and 900 K it is still rising at one of those limits. At 300, 600 and 900 K its coefficient is under 100 μV/K in size, so the carriers' own conduction of heat would leave a poor thermoelectric.", "The remaining notes are on the crystal's structure and ground state.", "Spin–orbit coupling takes the ground state's density of states at the Fermi level from 0.07 to 0.13 per eV per atom."]}, "run_times": {"this_property": ["r²SCAN+SOC single point with band energies, 14 runs (20 atoms, 6×6×6 k-mesh): from 28 s (bands at 4 k-points) to 79 s (bands at 52 k-points) on 16 vCPUs (AMD EPYC), summing to 13 min.", "Gaussian-process model of a hybrid's correction to the bands, 4 runs: 2 to 3 s each on 4 vCPUs (Intel Xeon), summing to 9 s.", "HSE06+SOC single point with band energies, 7 runs (20 atoms, 3×3×3 k-mesh, bands at 6 k-points, light settings): 9.6 to 11 min each on 16 vCPUs (AMD EPYC), summing to 74 min.", "BoltzTraP2, band interpolation and Boltzmann transport (20 atoms, 11 bands, 432 irreducible k-points): 6 s on 4 vCPUs (Intel Xeon).", "BoltzTraP2, band interpolation and search for valleys (20 atoms, 11 bands, 432 irreducible k-points): 5 s on 4 vCPUs (Intel Xeon).", "Together these used 23 vCPU-hours."]}}